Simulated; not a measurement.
{"formula": "BaSrMgSe3", "space_group": "Pnma", "property": "lattice thermal conductivity", "of": {"temperature_K": 600}, "method": {"name": "the phonons' Boltzmann equation with three-phonon, four-phonon and isotope scattering, and wave-like tunnelling between branches, on forces from r²SCAN+rVV10", "program": "The DFT code, phono3py 4.13 and FourPhonon 1.3, with our own scripts for the force constants", "known_error": "In our test of r²SCAN near 300 K on 44 crystals that are bonded in three dimensions, it lay typically 13% above single crystals' measured values and 50% above polycrystals', and one in ten was off by a factor of 2."}, "notes": ["Ba and Sr are ordered here on sites with like surroundings, over which a real sample may mix them at random. The conductivity is the ordered model's. Scattering by disorder is left out, so the disordered alloy's may be several times lower, above all where it mixes unlike masses.", "The conductivity is a mean over directions, for the perfect lattice as it is at 0 K, whether or not that survives to this temperature.", "The force constants were fitted to the forces in 58 randomly displaced supercells, with Born charges found by perturbation theory with r²SCAN.", "The strongest bonds set the cubic forces' share, which says little of a loosely held atom.", "The carriers' medians are weighted by the heat that each mode carries, and that of the free path needn't be the product of the other two. These medians follow whichever modes still carry the heat, so more scattering can raise them.", "Branches are counted from the lowest at each wavevector.", "The phonons' mesh has 273 wavevectors, and a listed mode's share of the heat is that of all its equivalent wavevectors together. The modes nearest Γ also stand for the longer waves that the mesh misses, so their shares, and those of the lowest frequencies, depend on the mesh. The four-phonon rates are sampled at random, so the lifetime and share of a mode that is scattered mostly that way can be far off.", "Tunnelling between branches is in the conductivity, and is left out of the shares of the heat and of the medians.", "An element's sites are numbered in the order in which the structure lists them.", "Wavevectors q are in the reciprocal axes of the conventional cell.", "The remaining notes are on the crystal's structure and ground state.", "The gap in r²SCAN+rVV10 is typically 20 to 30% too narrow, by our tests."], "values": {"conductivity_W_per_m_K": 0.91, "conductivity_by_axis_W_per_m_K": {"a": 0.87, "b": 1.1, "c": 0.71}, "isotopically_pure_conductivity_W_per_m_K": 0.92, "conductivity_in_100_nm_grains_W_per_m_K": 0.81, "conductivity_by_axis_within_one_100_nm_grain_W_per_m_K": {"a": 0.77, "b": 1.0, "c": 0.63}, "frequency_below_which_heat_is_carried_in_100_nm_grains_cm-1": {"50%": 47, "90%": 109}, "percent_of_heat_by_the_lowest_three_branches_in_100_nm_grains": 44, "lattice_thermal_diffusivity_mm2_per_s": 0.64, "isochoric_heat_capacity_MJ_per_m3_K": 1.41, "heat_carriers": {"median_free_path_nm": 8.8, "median_speed_km_per_s": 1.9, "median_lifetime_ps": 4.4, "percent_of_heat_capacity_that_carries_half_the_heat": 1.3}, "frequency_below_which_heat_is_carried_cm-1": {"50%": 40, "90%": 102}, "percent_of_heat_by_frequency_cm-1": {"0 to 20": 12, "20 to 40": 38, "40 to 60": 21, "60 to 80": 13, "80 to 100": 5, "100 to 120": 4, "120 to 140": 2, "over 140": 4}, "percent_of_heat_by_branch": {"1": 15, "2": 18, "3": 15, "4": 7, "5": 11, "6": 3, "7 to 72": 31}, "modes_that_carry_the_most_heat": [{"branch": 3, "at": "q = (0, 1/13, 0)", "equivalent_wavevectors": 2, "frequency_cm-1": 24, "speed_km_per_s": 4.0, "lifetime_ps": 19, "percent_of_heat": 3.6}, {"branch": 3, "at": "q = (1/7, 0, 0)", "equivalent_wavevectors": 2, "frequency_cm-1": 21, "speed_km_per_s": 3.9, "lifetime_ps": 19, "percent_of_heat": 2.8}, {"branch": 5, "at": "q = (1/7, 0, 1/3)", "equivalent_wavevectors": 4, "frequency_cm-1": 33, "speed_km_per_s": 3.8, "lifetime_ps": 8.4, "percent_of_heat": 2.5}, {"branch": 1, "at": "q = (1/7, 1/13, 0)", "equivalent_wavevectors": 4, "frequency_cm-1": 17, "speed_km_per_s": 2.1, "lifetime_ps": 25, "percent_of_heat": 2.2}, {"branch": 5, "at": "q = (1/7, 1/13, 1/3)", "equivalent_wavevectors": 8, "frequency_cm-1": 39, "speed_km_per_s": 3.5, "lifetime_ps": 4.8, "percent_of_heat": 2.1}, {"branch": 3, "at": "q = (1/7, 1/13, 0)", "equivalent_wavevectors": 4, "frequency_cm-1": 32, "speed_km_per_s": 3.8, "lifetime_ps": 6.9, "percent_of_heat": 1.9}, {"branch": 2, "at": "q = (1/7, 1/13, 1/3)", "equivalent_wavevectors": 8, "frequency_cm-1": 24, "speed_km_per_s": 2.2, "lifetime_ps": 10, "percent_of_heat": 1.9}, {"branch": 3, "at": "q = (0, 0, 1/3)", "equivalent_wavevectors": 2, "frequency_cm-1": 24, "speed_km_per_s": 3.9, "lifetime_ps": 9.0, "percent_of_heat": 1.8}], "heat_capacity_weighted_anharmonic_linewidth_percent_of_frequency": 3.4, "that_linewidth_without_four_phonon_scattering_percent": 2.0, "cubic_forces_at_classical_thermal_displacements_percent_of_harmonic": 27, "four_phonon_percent_of_heat_carrying_phonons_scattering": 16, "tunnelling_percent_of_conductivity": 23}, "structure": {"cell": {"a": 9.061, "b": 4.327, "c": 17.798}, "sites": [["Ba", "4c", 0.233, 0.25, 0.0419], ["Sr", "4c", 0.0765, 0.25, 0.7816], ["Mg", "4c", 0.125, 0.25, 0.3656], ["Se", "4c", 0.013, 0.25, 0.5996], ["Se", "4c", 0.1841, 0.25, 0.2265], ["Se", "4c", 0.3813, 0.25, 0.4208]], "relaxed_in": "r²SCAN+rVV10", "starting_structure": "a calculated one from the Open Quantum Materials Database"}, "ground_state": {"method": "r²SCAN+rVV10", "program": "dft", "energy_above_hull_meV_per_atom": 30, "magnetic_order": "none"}, "notes_on_the_results": {"notes": ["The conductivity would be 23% higher without four-phonon scattering, and 1% lower in the relaxation-time approximation.", "Our own correction for the longest sound waves, which phono3py's mesh samples poorly, gives 9% of the conductivity.", "The grains' walls are taken to scatter every phonon. The conductivity in grains includes 0.21 W/(m K) of tunnelling, which was calculated again with the walls' scattering added to the modes' widths. The values by axis within one grain include tunnelling.", "Tunnelling isn't calculated again for the mean values without four-phonon scattering and with one isotope of each element, but is held at 0.21 W/(m K).", "By the fitted force constants, the lowest optical mode at Γ is 35 cm⁻¹, moving the atoms mostly along b, with 53% of its kinetic energy on Ba and 43% on Se (29% on Se3 and 13% on Se1); and the lowest mode of the waves that double the cell, at q = (0, 0, 1/2), is 20 cm⁻¹, moving the atoms mostly along b, with 48% of its kinetic energy on Se (17% on Se3 and 16% on Se2), 30% on Ba and 17% on Sr. Under 40 cm⁻¹ the fit can be off by tens of cm⁻¹, and can hide a weak instability. A mode can be low because its atoms are heavy, so these shares needn't show which atom is held most loosely.", "A separate calculation of its harmonic spectrum, by frozen waves, found no imaginary mode at its own wavevectors."]}, "run_times": {"this_property": ["Drawing of randomly displaced supercells: 2 s on 4 vCPUs (AMD EPYC).", "r²SCAN+rVV10 single point, 62 runs: from 19 s (72 atoms, 4 k-points) to 6.3 min (120 atoms, 12 k-points) on 16 vCPUs (Intel Xeon), summing to 52 min.", "r²SCAN DFPT permittivity and Born charges with their ground state (24 atoms, 30 k-points, further k-points of its own for the field's response): 96 s on 16 vCPUs (Intel Xeon).", "phono3py and FourPhonon, phonon Boltzmann transport with three-phonon scattering and randomly sampled four-phonon processes, after a fit of force constants to given forces (24 atoms, 273 three-phonon q-points): 4.2 min on 16 vCPUs (Intel Xeon).", "Together these used 16 vCPU-hours."]}}